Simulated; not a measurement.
{"what": "Modifying a surface, as before an etch: S replaced by F, on a monolayer of WS₂", "coverage": "12 exchanges in the cell, which is 8.6 per nm², or 3/4 for each (1×1) cell of the unreconstructed face", "series": "The coverage changes, through 2, 4, 8, 12 and 16 in the cell.", "method": "Plane-wave PAW DFT in our DFT code, with a smooth cutoff centred on 570 eV, a Γ-centred 3×3 mesh, a dipole correction, and Gaussian smearing of 0.02 eV, extrapolated to zero. Slabs and gases were relaxed in r²SCAN+rVV10. RPBE, rev-vdW-DF2 and HSE06 are single points on the r²SCAN+rVV10 structures and lattice, and of those only rev-vdW-DF2 has dispersion. The cell keeps the untreated lattice, so a modified layer can be strained. Energies have no zero-point, thermal or spin–orbit terms, and none is a barrier. Each slab's energy had a search for lower electronic states, spin-polarised ones included (a lighter one in HSE06). Each gas is the lowest of a few shapes, in each functional's own lowest spin, which needn't be the measured ground state.", "starting_surface": "W₁₆S₃₂, over 139.3 Å². The sheet has the bulk crystal's lattice, and its lowest plane of atoms is held.", "search": "Basin hopping with short anneals, on the learned potential PET-MAD-S (1.6), which has no spin, tried 15,157 structures, with the added atoms on the surface, in its bonds and beneath it. From the lowest, 200 more were tried on another learned potential. The lowest structures on like materials were also tried here, first on a learned potential. The surface's own atoms could move, but none was added or lost beyond the exchange, which fixes only the net composition. A structure didn't count if a molecule had come off, if two like added atoms had bonded, if one lay among the held atoms, or if it stood over 6 Å above the starting top. DFT calculated 19 of them and relaxed 14, with PET-MAD-S choosing the optimiser's steps. DFT ranked them without spin, apart from the few that had a search for lower states, and then tried 8 of the others again with spin. The lowest in this cell needn't be the real surface's form, nor one that it can reach.", "known_errors": "This surface's values haven't been checked against measurements. On elemental metals, r²SCAN+rVV10 overbound 14 measured adatoms by a mean 12% of their bonds (0.41 eV), and RPBE erred by 5%. Against nine measured enthalpies of reactions among main-group gases, the bare electronic energies were off by a mean 2% (0.16 eV) in r²SCAN+rVV10, 8% in RPBE, 5% in rev-vdW-DF2 and 2% in HSE06. Against four of tungsten's fluorides, which also lack spin–orbit coupling, r²SCAN+rVV10 overbound by a mean 7% (0.9 eV). Removal energies haven't been checked against measurements, and aren't etch rates. They can jump by several eV between coverages, with how well the hole heals. Of about 1,600 whose remaining atoms another calculation also reached, a fifth were over 10% lower with the rest in its lowest known form. RPBE's removal energies can be far below the others'. In one test each on Si, TiN and HfO₂, relaxing the slabs in RPBE at its own volume raised them by 1, 5 and 19% (up to 0.65 eV), which closed under a fifth of that difference. A second search, twice as hard and from another seed, ended over 0.05 eV a cell above or below the first in 3 of 78 plain overlayers, and in 33 of 76 rebuilt layers. Those 33 differed by a median 3% of the mean reaction energy (0.04 eV), and four by over 10%. On the same structures and one k-point, VASP differed from our DFT code by a mean 0.7% in both 173 reaction energies (0.01 eV) and 100 removal energies (0.03 eV). Lower structures can still have been missed. A rebuilt layer's shift of levels depends on the structure that its search ended in, which all the methods share. In 76 such layers a second search moved it by a mean 22% (0.24 eV) in r²SCAN+rVV10, and by up to 2 eV, with a change of sign. It moved 78 plain overlayers' shifts by a mean 4%, and seven of those by 0.05 to 0.5 eV.", "doubts": ["Some of these results are doubtful; see the notes after them."], "lowest_structure_in_r²SCAN+rVV10": "Back bonds broken in the cell, besides those of the atoms that were exchanged: 4. Added atoms that lie beneath a neighbour: 0. New bonds among the surface's own atoms: 4 W–S. Its top atoms all lie about 1.7 Å to the side of the S atoms' starting places, and its shortest W–W distance is 2.65 Å, against 3.17 at first, so this is another phase of the sheet.", "reaction_energies_eV (negative is downhill)": [{"reaction": "S(surface) + HF(g) + 1/2 H₂(g) → F(surface) + H₂S(g)", "mean_from_the_starting_surface": {"r²SCAN+rVV10": 1.84, "RPBE": 1.81, "rev-vdW-DF2": 2.03}, "methods_on_its_sign": "they agree", "mean_from_8_to_12_in_the_cell": {"r²SCAN+rVV10": 1.71, "RPBE": 1.63, "rev-vdW-DF2": 1.82}}, {"reaction": "S(surface) + 1/2 F₂(g) → F(surface) + 1/2 S₂(g)", "mean_from_the_starting_surface": {"r²SCAN+rVV10": -0.16, "RPBE": -0.12, "rev-vdW-DF2": 0.08}, "methods_on_its_sign": "they disagree"}], "taking_off_an_atom": {"about": "The energy to take one atom of the surface into the gas, alone or with ligands from within 5 Å. PET-MAD-S ranked up to 12 unlike atoms that have enough within that reach, mostly with only their own and the nearest others, and DFT relaxed what the easiest of those left behind. That had no further search, so each value is an upper bound on its reaction's energy in this cell. A lone atom was taken from a modified site. Bonds and moves are net changes, since a like atom can drop into the hole. Only these products were tried.", "from_the_starting_surface": [{"leaves_as": "S(g)", "its_unpaired_electrons_in_r²SCAN+rVV10": 2, "energy_eV": {"r²SCAN+rVV10": 6.28, "RPBE": 5.3, "rev-vdW-DF2": 6.19, "HSE06": 6.06}, "methods_on_the_sign": "they agree", "bonds_cut": {"W–S": 3}, "atoms_tried": 1, "largest_move_of_the_rest_Å": 0.06}], "gave_no_value": ["all of this surface's removals, which weren't finished, for want of time"]}, "the_modified_layer": {"about": "All in r²SCAN+rVV10, as means over each group. For the surface's own atoms, two numbers are the values before and after the modification. Bonds are judged by distance. A back bond joins two of the starting surface's atoms, other than H and terminal groups, and counts as broken once it's 25% longer or another atom has gone into it. ICOHP (more negative for a stronger covalent bond, and not a bond energy) and the bond order ICOBI come from our DFT code's own, still provisional projection, and compare only between bonds of the same elements. Bader's charges are left out where their basins are in doubt. Löwdin's depend on the projection, and show only trends.", "added_atoms": [{"atoms": "12 F, bonded to 3 W", "height_over_those_Å": 1.13, "Bader_charge_e": -0.76, "Löwdin_charge_e": -0.49, "F–W": {"length_Å": 2.256, "range_Å": [2.22, 2.32], "ICOHP_eV": -2.05, "ICOBI": 0.22}}], "lowest_and_highest_added_atom_over_the_starting_top_Å": [-0.55, -0.22], "mean_distance_to_the_nearest_like_added_atom_Å": {"F": 2.9}, "the_surface's_atoms": [{"atoms": "12 W, bonded to 2 F of the added atoms", "rise_Å": 0.0, "Bader_charge_e": [1.46, 1.48], "change_of_Löwdin_charge_e": 0.21, "size_of_the_Hirshfeld_moment_μB": [0, 0.06], "back_bonds_an_atom": {"before": 6.0, "kept": 3.7, "broken": 0.3, "lost_in_the_exchange": 2.0, "new": {"S": 0.3}}, "kept_back_bonds": {"to": "S", "length_Å": [2.407, 2.419], "ICOHP_eV": [-3.75, -3.76], "ICOBI": [0.654, 0.675]}}, {"atoms": "4 W, bonded to 3 F of the added atoms", "rise_Å": -0.03, "Bader_charge_e": [1.46, 1.49], "change_of_Löwdin_charge_e": 0.27, "size_of_the_Hirshfeld_moment_μB": [0, 0.64], "back_bonds_an_atom": {"before": 6.0, "kept": 3.0, "lost_in_the_exchange": 3.0}, "kept_back_bonds": {"to": "S", "length_Å": [2.407, 2.402], "ICOHP_eV": [-3.75, -4.02], "ICOBI": [0.654, 0.758]}}], "broken_back_bonds_in_the_cell": 4, "the_cell's_net_and_summed_absolute_moments_μB": {"after": [-0.0, 3.8]}}, "levels_eV": {"about": "The edges are the highest filled and lowest empty levels on the mesh, from the vacuum over the top face.", "edges": {"r²SCAN+rVV10": {"before": {"whole_slab": [-5.95, -3.98]}, "after": {"whole_slab": [-5.04, -4.39]}}}, "rise_of_the_vacuum_level_over_the_held_atoms'_potential": {"r²SCAN+rVV10": -0.37, "RPBE": -0.35, "rev-vdW-DF2": -0.32}}, "other_structures": {"others_that_r²SCAN+rVV10_relaxed_to_within_0.01_to_0.2_eV_a_cell": 3, "some_with_other_sites_or_bonds (which needn't be the next lowest)": [{"r²SCAN+rVV10_energy_above_this_one_eV_a_cell": 2.52, "added_atoms": "4 F bonded to 1 W; 4 F bonded to 2 W; 4 F bonded to 3 W. Broken bonds of the surface's own: 0."}]}, "structure": {"about": "Relaxed in r²SCAN+rVV10, in Cartesian Å, and without its 0 deepest atoms.", "cell": [[12.682, 0.0, 0.0], [-6.341, 10.983, 0.0], [0.0, 0.0, 23.0]], "added": ["F 6.64 5.67 4.91", "F 9.81 0.18 4.91", "F -1.28 8.41 4.91", "F 1.88 2.92 4.91", "F -3.16 5.51 4.59", "F 1.60 8.25 4.59", "F 6.36 0.00 4.58", "F 3.19 5.49 4.58", "F -4.74 8.24 4.58", "F 4.76 2.76 4.58", "F 0.01 0.02 4.58", "F -1.57 2.75 4.58"], "others": ["S 7.98 2.78 5.39", "S 4.81 8.27 5.39", "S 0.05 5.52 5.39", "S 3.22 0.03 5.38", "W 3.46 7.49 3.58", "W 6.63 2.00 3.58", "W -1.30 4.74 3.58", "W -4.47 10.24 3.58", "W 7.84 4.36 3.57", "W 9.28 1.87 3.57", "W 6.11 7.36 3.57", "W -0.09 7.10 3.57", "W 4.67 9.85 3.57", "W 1.35 4.61 3.57", "W -1.82 10.10 3.57", "W 3.08 1.61 3.57", "W 1.85 10.22 3.54", "W -2.90 7.48 3.54", "W 5.02 4.73 3.54", "W 0.27 1.98 3.54", "S 7.93 0.92 2.01", "S 7.93 6.41 2.01", "S 9.51 3.66 2.01", "S 6.34 3.66 2.01", "S 4.76 6.41 2.01", "S -1.58 6.41 2.01", "S 3.17 9.15 2.01", "S 0.00 9.15 2.01", "S 1.59 6.41 2.01", "S -3.17 9.15 2.01", "S 11.10 0.92 2.01", "S 6.34 9.15 2.01", "S 0.00 3.66 2.01", "S 3.17 3.66 2.01", "S 4.76 0.92 2.01", "S 1.59 0.92 2.00"]}, "notes_on_the_results": {"doubts": ["HSE06 wasn't calculated for this slab, for want of time."]}, "run_times": ["r²SCAN+rVV10 relaxation of the starting surface in our DFT code, with other functionals' single points (48 atoms): 1,010 s on 16 vCPUs (AMD EPYC 9755).", "r²SCAN+rVV10 relaxations of a gas in our DFT code, with other functionals' single points, 6 runs (1 to 3 atoms): 29 to 1,851 s each on 8 vCPUs (AMD EPYC).", "relaxations with the treatment undone, on the learned potential PET-MAD-S (1.6): 60 s on 16 vCPUs (AMD EPYC 9755).", "r²SCAN+rVV10 relaxations of the surfaces that products leave behind, in our DFT code, with other functionals' single points (47 atoms): 1,300 s on 16 vCPUs (Intel Xeon 6975P-C).", "HSE06 single points in our DFT code, from r²SCAN+rVV10's states (47 atoms): 56 s on one H100.", "basin hopping on the learned potential PET-MAD-S (1.6), 2 runs (48 atoms): 4,608 to 4,717 s each on 16 vCPUs (AMD EPYC 9755).", "random changes to structures, with no calculation: 3 s on 4 vCPUs (AMD EPYC 9755).", "relaxations with a learned potential, and not DFT, 2 runs (48 atoms): 1 to 6 s each on one shared H100.", "r²SCAN+rVV10 relaxations of a coverage's candidates in our DFT code, with other functionals' single points, 2 runs (48 atoms): 9,713 to 26,702 s each on 16 vCPUs (AMD EPYC 9755)."]}